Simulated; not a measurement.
{"formula": "SrCuTeF", "space_group": "P4/nmm", "property": "surface energy and band edges", "of": {"face": "(1 0 0)", "termination": "SrCuTeF, with SrCuTeF at 2.12 Å beneath it as cut"}, "method": {"name": "r²SCAN on a slab, with HSE06 for the band edges that are marked so", "program": "dft", "known_error": "In our tests on ten faces, ionisation energies were on average 0.4 eV off in HSE06 and 0.8 in r²SCAN, and up to 1.1 and 1.7 too low (MgO), and seven faces' affinities 0.3 and 0.4 eV off on average, and up to 0.9 and 1.2; the surface energy is untested."}, "notes": ["The band edges are the crystal's own, and leave out the face's states in the gap.", "The cut breaks 10.2 Sr–Te (3.43 Å), 5.1 Cu–Cu (3.00 Å), 5.1 Cu–Te (2.66 Å) and 5.1 Sr–F (2.51 Å) bonds per nm², for the two new faces together.", "The Cu–Cu pairs were taken for bonds by their distances alone. Here those atoms are at most weakly bonded to each other, so those pairs are better read as contacts.", "The slab is bare and stoichiometric. A learned potential (PET-OMat) chose its cut and starting positions, from which r²SCAN relaxed it, with its middle held. A reconstruction may have been missed.", "The remaining notes are on the crystal's structure and ground state.", "r²SCAN puts Cu's and Ag's filled d levels too high, so such a compound's gap is typically 0.6 to 1.1 eV too narrow, and can close.", "With spin–orbit coupling a gap in r²SCAN is usually too narrow, so it needn't be nearer the real one than the gap without."], "structure": {"origin_choice": 2, "cell": {"a": 4.24, "c": 9.206}, "sites": [["Sr", "2c", 0.25, 0.25, 0.3542], ["Cu", "2a", 0.75, 0.25, 0], ["Te", "2c", 0.25, 0.25, 0.8262], ["F", "2b", 0.75, 0.25, 0.5]], "relaxed_in": "r²SCAN", "starting_structure": "a calculated one from the Materials Project", "slab": {"atoms": 40, "thickness_A": 21.2, "surface_cell": {"a": 4.24, "b": 9.21, "gamma": 90.0}}}, "values": {"surface_energy_J_per_m2": 0.53, "ionisation_energy_eV": 3.46, "electron_affinity_eV": 1.62, "ionisation_energy_hse06_eV": 3.92, "electron_affinity_hse06_eV": 1.38, "gap_at_face_eV": 1.46, "filled_surface_states_above_valence_top_eV": 0.19, "empty_surface_states_below_conduction_bottom_eV": 0.2, "tensile_surface_stress_averaged_over_directions_N_per_m": 0.1, "outer_atoms_move_out_from_slab_middle_A": {"Sr": -0.23, "Cu": -0.57, "Te": 0.26, "F": -0.04}}, "ground_state": {"method": "r²SCAN", "program": "dft", "energy_above_hull_meV_per_atom": 11, "magnetic_order": "none"}, "notes_on_the_results": {"notes": ["The values leave out spin–orbit coupling, which takes the crystal's gap from 1.84 to 1.69 eV, and can move both band edges."]}, "run_times": {"this_property": ["The learned potential PET-OMat, first guess at the structure, which DFT may not use (8 atoms): 11 s on 4 vCPUs (AMD EPYC).", "The learned potential PET-OMat, screening and relaxations of candidate slabs, 3 runs (at most 128 atoms): from 45 s (1 face) to 3.8 min (12 faces) on 16 vCPUs (AMD EPYC), summing to 5.4 min.", "r²SCAN relaxation in a fixed cell, 8 runs (8 k-points, cell with vacuum): from 21 s (24 atoms, 4 steps) to 46 s (40 atoms, 7 steps) on 16 vCPUs (AMD EPYC), summing to 4.3 min.", "r²SCAN single point, 11 runs: from 10 s (8 atoms, 80 k-points) to 52 s (32 atoms, 10 k-points, cell with vacuum) on 4 vCPUs (AMD EPYC), summing to 4.9 min.", "r²SCAN single point, 4 runs (cell with vacuum): from 16 s (40 atoms, 15 k-points) to 32 s (40 atoms, 10 k-points) on 16 vCPUs (AMD EPYC), summing to 91 s.", "r²SCAN single point with band energies, 4 runs (bands at 21 k-points, cell with vacuum): from 45 s to 63 s (both of those: 40 atoms, 10 k-points) on 16 vCPUs (AMD EPYC), summing to 3.5 min.", "r²SCAN single point with band energies, 2 runs (8 atoms, bands at 1 k-point): 8 s (64 k-points) and 8 s (75 k-points) on 4 vCPUs (AMD EPYC).", "HSE06 single point (8 atoms, 64 k-points): 8 s on 16 vCPUs (AMD EPYC).", "HSE06 single point, 4 runs (cell with vacuum): from 4.8 min (24 atoms, 6 k-points) to 6.5 min (32 atoms, 3 k-points) on 16 vCPUs (AMD EPYC), summing to 22 min.", "Together these used 10 vCPU-hours.", "These runs were for 4 cuts of its faces together."]}}